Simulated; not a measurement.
{"formula": "Y4ZnSe3", "space_group": "Pm-3m", "property": "optical response and colour of a metal", "method": {"name": "r²SCAN", "program": "dft", "known_error": "In our tests on 21 metals, its reflectance near 633 nm missed the measured one by 4 percentage points in the median, but by 19 to 28 in copper, TiN and AuAl₂, and in an earlier test by 38 in VN."}, "notes": ["The spectrum is that of independent particles, without local fields or spin–orbit coupling. The free electrons' damping isn't calculated, but taken as 0.1 eV. The transitions between bands are smeared by 0.1 eV, and their lifetimes, which would smooth peaks and dips, are left out.", "A reflectance is a flat surface's at normal incidence, and the colour is that of its mirror reflection in daylight. They and ε are means over polarisations. The film is free-standing and has that mean ε, and the sunlight is AM1.5G. The sphere is far smaller than the wavelength, and a value for a range is a mean over photon energy. The dip is the lowest clear local minimum from 390 to 750 nm, and its place is only rough.", "The lowest plasmon is taken as the first energy at which ε₁ rises through zero with an ε₂ under 2, or under 5 if that zero is sharp. The strongest peak of energy loss can lie far higher. Over 8 eV ε₁ often grazes zero, so the plasmon can be many eV wide, and another zero could have counted. Its energy hasn't been tested against measurement."], "caution": "The crystal's structure or ground state is in some doubt; see the notes after the results.", "structure": {"cell": {"a": 5.79}, "sites": [["Y", "1a", 0, 0, 0], ["Y", "3c", 0, 0.5, 0.5], ["Zn", "1b", 0.5, 0.5, 0.5], ["Se", "3d", 0.5, 0, 0]], "relaxed_in": "r²SCAN", "starting_structure": "a calculated one from the Open Quantum Materials Database"}, "values": {"unscreened_plasma_energy_of_free_electrons_eV": 2.77, "lowest_plasmon_eV": 15.04, "interband_onset_eV": null, "reflectance_percent": {"450 nm": 31, "550 nm": 26, "633 nm": 38, "650 nm": 40}, "permittivity_at_633_nm": {"ε1": -0.96, "ε2": 6.0}, "dip_in_reflectance": {"wavelength_nm": 530, "reflectance_percent": 25}, "interband_ε2": {"0.5 eV": 32, "0.75 eV": 31, "1 eV": 21, "1.25 eV": 21, "1.5 eV": 10, "2 eV": 5.8, "3 eV": 5.9, "5 eV": 6.8}, "plasmonic_quality_−ε1/ε2_at_633_nm": 0.16, "colour_CIELAB": {"L*": 61, "a*": 13, "b*": -2, "C*": 13}, "sunlight_absorbed_by_an_opaque_piece_percent": 52, "daylight_through_a_10_nm_film_percent": 59, "absorption_of_a_small_sphere_in_water_um2_per_um3": {"400 to 700 nm": 26, "700 to 1350 nm": 11}, "mean_interband_ε2_from_800_to_2500_nm": 23}, "ground_state": {"method": "r²SCAN", "program": "dft", "energy_above_hull_meV_per_atom": 26, "magnetic_order": "none"}, "notes_on_the_results": {"notes": ["The mean ε₁ first rises through zero at 2.11 eV, but with an ε₂ of 5.4 that is too damped to count as a plasmon. The lowest zero that is sharp, or has little loss, is the plasmon at 15.04 eV.", "Up to 8 eV, the mean ε₂ of the transitions between bands has local peaks of 7.3 at 2.8 eV and 7.0 at 5.2 eV. It is already over 1 at 0.3 eV, the lowest energy that is looked at, so no onset is given. A clear window, in which it stays under 1 just above the plasmon, is looked for only where the plasmon lies under 5 eV.", "Between 0.5 and 5 eV, a small sphere of it in water absorbs with its most prominent peak at 1.84 eV, where its cross-section for each volume is 30 μm² per μm³ and ε is −2.1 + 6.1i. By 5 eV that cross-section has risen further, to 40. The sphere's plasmon needs ε₁ near −3.5 and a small ε₂.", "The remaining notes are on the crystal's structure and ground state.", "Another structure of this formula, one from Alexandria in space group I4/mmm, lies 13 meV per atom below the crystal."]}, "run_times": {"this_property": ["r²SCAN single point with independent-particle optics (8 atoms, 500 k-points, 128 bands, k·p interpolation between the k-points): 44 s on 4 vCPUs (AMD EPYC)."]}}